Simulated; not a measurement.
{"formula": "Hf6C3ON2", "space_group": "C2/m", "property": "electric field gradients and quadrupole couplings", "method": {"name": "r²SCAN", "program": "dft", "known_error": "In our tests on 74 crystals, 83 quadrupole couplings of various elements lay typically 10% from the measured ones, and within 25% four times in five, though small ones can be far off."}, "notes": ["The gradients are for atoms at rest. Vzz is the tensor's principal value of largest size. A coupling is the size of eQVzz/h, for the isotope's tabulated quadrupole moment Q (Stone, IAEA, INDC(NDS)-0833, 2021). A site's number counts its element's sites in the structure's order.", "Spin–orbit coupling is left out, which can move the gradients at and beside Hf. In our tests it moved some heavy elements' by next to nothing, and Bi's in Bi₂Se₃ by over half."], "caution": "Some of these results are doubtful; see the notes after them.", "structure": {"cell": {"a": 14.162, "b": 3.24, "c": 6.505, "beta": 103.49}, "sites": [["Hf", "4i", 0.1669, 0, 0.0853], ["Hf", "4i", 0.1717, 0, 0.5831], ["Hf", "4i", 0.4984, 0, 0.7646], ["C", "2a", 0, 0, 0], ["C", "4i", 0.3343, 0, 0.6657], ["O", "2c", 0, 0, 0.5], ["N", "4i", 0.3355, 0, 0.1711]], "relaxed_in": "r²SCAN", "starting_structure": "a calculated one from the Alexandria database"}, "values": {"sites": {"Hf1": {"Vzz_1e21_V_per_m2": 1.58, "asymmetry": 0.35, "isotope": "177Hf", "quadrupole_coupling_size_MHz": 129, "highest_NQR_line_MHz": 27.3}, "Hf2": {"Vzz_1e21_V_per_m2": 13.9, "asymmetry": 0.11, "isotope": "177Hf", "quadrupole_coupling_size_MHz": 1132, "highest_NQR_line_MHz": 242}, "Hf3": {"Vzz_1e21_V_per_m2": -14.5, "asymmetry": 0.49, "isotope": "177Hf", "quadrupole_coupling_size_MHz": 1185, "highest_NQR_line_MHz": 248}, "C1": {"Vzz_1e21_V_per_m2": 0.65, "asymmetry": 0.5}, "C2": {"Vzz_1e21_V_per_m2": -0.37, "asymmetry": 0.92}, "O": {"Vzz_1e21_V_per_m2": -0.69, "asymmetry": 0.3, "isotope": "17O", "quadrupole_coupling_size_MHz": 0.429, "highest_NQR_line_MHz": 0.127}, "N": {"Vzz_1e21_V_per_m2": -0.61, "asymmetry": 0.44, "Vzz_axis": "at 51° to its shortest bond (to Hf)", "isotope": "14N", "quadrupole_coupling_size_MHz": 0.304, "highest_NQR_line_MHz": 0.261}}}, "ground_state": {"method": "r²SCAN", "program": "dft", "energy_above_hull_meV_per_atom": 38, "magnetic_order": "none"}, "notes_on_the_results": {"notes": ["By Löwdin's projections, N's p orbital along the axis of Vzz holds 1.43 electrons, and the two across it 1.42 each on average. These counts move charge from anions to cations, so they compare only between sites with like neighbours, and to about 0.03 electron. In our tests an imbalance of under 0.2 electron followed the gradient poorly.", "At Hf1, Hf2, Hf3, C1, C2 and O, a coarser mesh of k-points may change the gradient by up to a quarter, or by 0.04 × 10²¹ V/m² where it is small.", "Where the asymmetry is near 1, Vzz's sign and axis say little."]}, "run_times": {"this_property": ["r²SCAN single point with electric field gradients, 2 runs (12 atoms): 16 s (600 k-points) and 36 s (1,440 k-points) on 16 vCPUs (AMD EPYC).", "r²SCAN single point (12 atoms, 600 k-points): 25 s on 16 vCPUs (AMD EPYC).", "Together these used 21 vCPU-minutes."]}}